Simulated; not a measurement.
{"formula": "LiH3As2O7", "space_group": "C2/m", "property": "large polarons", "method": {"name": "r²SCAN, by Fröhlich's model and Feynman's solution of it, from the band masses, the Born charges and the vibrations at Γ", "program": "dft", "known_error": "In our tests on six simple semiconductors and halides, the electrons' coupling lay within 20% of the value that follows from measurements in five (listed by Devreese, arXiv:cond-mat/0004497) and was half of it in CuCl (whose measured phonon we took from memory), and holes, edges of d or f bands and compounds of Pb, Bi or Po weren't tested."}, "notes": ["Spin–orbit coupling is left out. Where an edge is made of the levels of As, other than s levels, it can change that carrier's mass severalfold, and the other values change with the mass.", "Masses are in electron masses, at the polar phonons' energy from each band edge, and α is the Fröhlich coupling. The model leaves out short-range forces, which can trap a carrier whatever its α.", "Here k is in the reciprocal vectors of the cell that is given.", "The remaining notes are on the crystal's structure and ground state.", "The gap in r²SCAN is typically 20 to 30% too narrow, by our tests."], "values": {"electron_frohlich_coupling": 2.06, "electron_polaron_binding_meV": 166, "electron_polaron_mass_m_e": 0.82, "hole_frohlich_coupling": null, "hole_polaron_binding_meV": null, "hole_polaron_mass_m_e": null, "mean_longitudinal_polar_phonon_meV": 79}, "structure": {"cell": {"a": 11.465, "b": 9.175, "c": 5.62, "beta": 115.52}, "sites": [["Li", "4g", 0, 0.1512, 0], ["H", "4i", 0.3121, 0, 0.6743], ["H", "8j", 0.1309, 0.1522, 0.5058], ["As", "4h", 0, 0.3472, 0.5], ["As", "4i", 0.2707, 0, 0.0443], ["O", "4i", 0.1336, 0, 0.0674], ["O", "4i", 0.2325, 0, 0.7106], ["O", "4i", 0.4233, 0, 0.5902], ["O", "8j", 0.0747, 0.2197, 0.3709], ["O", "8j", 0.1368, 0.346, 0.8389]], "relaxed_in": "r²SCAN", "starting_structure": "a measured one from the Crystallography Open Database"}, "ground_state": {"method": "r²SCAN", "program": "dft", "energy_above_hull_meV_per_atom": 0, "magnetic_order": "none"}, "notes_on_the_results": {"notes": ["ε∞ is 2.73 and ε₀ is 6.01, and 1/ε∞ − 1/ε₀, as a mean over directions, is 0.199. The longitudinal polar modes that screen most lie between 40 and 146 meV. One mean stands for them only roughly.", "Electrons, at Γ: the conductivity mass is 0.55, and α uses ⟨√m⟩² = 0.55. Summed over the polar modes, α is 2.06, and with a mean phonon of 79 meV the length √(ħ/2mω) is 9.3 Å. The polaron is bound by 166 meV, and its mass is 0.82.", "Holes, at a point near k = (0.09, 0.03, 0.35): the conductivity mass is 9.4, and α uses ⟨√m⟩² = 12. Summed over the polar modes, α is 9.38, and with a mean phonon of 79 meV the length √(ħ/2mω) is 2.0 Å. The polaron is bound by 965 meV, and its mass is 1200. By direction and band, the masses run from about 6.6 to 24 or more, so one mass stands for them only roughly. The polaron's binding and mass are unsure, since so strongly coupled a carrier may well trap itself and hop, which a large polaron's model doesn't describe. None of these numbers for the holes counts as a value, since in r²SCAN another valley at a point near k = (0.87, 0, −0.32), or a flat stretch of the band, lies within 0.05 eV of their edge, and the model leaves that out."]}, "run_times": {"this_property": ["r²SCAN DFPT Γ-point phonons, permittivity and Born charges with their ground state (26 atoms, 36 k-points, further k-points of its own for the field's response): 42 s on 16 vCPUs (AMD EPYC).", "r²SCAN single point with band energies, 4 runs (26 atoms, 36 k-points): from 9 s (bands at 30 k-points) to 21 s (bands at 393 k-points) on 16 vCPUs (AMD EPYC), summing to 52 s.", "r²SCAN single point with band energies, 2 runs (26 atoms, 36 k-points): 11 s (bands at 1 k-point) and 13 s (bands at 10 k-points) on 4 vCPUs (AMD EPYC).", "Together these used 27 vCPU-minutes."]}}